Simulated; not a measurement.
{"formula": "W2O5", "space_group": "P2/m", "property": "Bader charges", "method": {"name": "r²SCAN+U (U = 3 eV on W), with Bader's analysis of the density", "program": "our DFT code", "known_error": "In our tests on over 100 crystals, our DFT code's and VASP's mean charges of an element differed by 0.01 e in the median, and by about 0.3 e at most, in perchlorates, where our DFT code's match a calculation with all the electrons."}, "notes": ["Sites are numbered by element in the order of the structure's list, and are given only where an element's atoms differ by 0.05 e or more.", "A Bader charge is not an oxidation state: in a salt it's usually smaller, and in an alloy it also counts how the atoms share the space.", "Our own script averages the atoms' charges, and gives any maximum of the density on a bond between two like atoms of a non-metal or metalloid to those atoms.", "Electrons between the atoms, as in an electride, count as an atom's unless the density has a maximum there.", "The values leave out spin–orbit coupling.", "The remaining notes are on the crystal's structure and ground state.", "The magnetic orders were compared without spin–orbit coupling, which is strong on W, and can change which is lowest.", "r²SCAN+U can choose the wrong magnetic order, or give one to a crystal that really has none.", "A U can give moments to a compound with one d electron that really has none, as it does the metal SrVO₃, and VO₂, whose ions really pair.", "With a U, an order of the d orbitals can distort a crystal far more than it really does."], "caution": "The crystal's structure or ground state is in some doubt; see the notes after the results.", "structure": {"cell": {"a": 6.686, "b": 3.794, "c": 7.784, "beta": 107.44}, "sites": [["W", "2m", 0.1946, 0, 0.177], ["W", "2m", 0.2122, 0, 0.6771], ["O", "2m", 0.1314, 0, 0.4154], ["O", "2m", 0.1305, 0, 0.9009], ["O", "2m", 0.4929, 0, 0.7493], ["O", "2n", 0.1972, 0.5, 0.1762], ["O", "2n", 0.1998, 0.5, 0.6755]], "relaxed_in": "r²SCAN+U (U = 3 eV on W)", "starting_structure": "a calculated one from the Alexandria database"}, "values": {"mean_charges_e": {"W": 2.9, "O": -1.16}, "charges_of_unlike_sites_e": {"W1": 2.75, "W2": 3.05, "O1": -1.23, "O2": -1.22, "O3": -1.1, "O4": -1.13, "O5": -1.12}, "mean_basin_volumes_Å3": {"W": 10.2, "O": 14.2}}, "ground_state": {"method": "r²SCAN+U", "program": "our DFT code", "energy_above_hull_meV_per_atom": 46, "magnetic_order": "antiferromagnetic"}, "notes_on_the_results": {"notes": ["The basins leave out 3% of the cell, where the density is under 0.001 electrons per bohr³.", "The remaining notes are on the crystal's structure and ground state.", "The crystal's relaxation began in space group Cmm2 with 7 atoms in the primitive cell, and didn't keep that symmetry.", "One compound that might be among its lowest competing phases, W₈O₂₁ (from the Materials Project, space group Pbam, with 116 atoms in its primitive cell), went uncalculated, so the energy above the hull may be too low.", "A U works against bonds between atoms of Mo or W, and favours moments in their place. In this crystal, atoms of Mo or W have moments, and their polyhedra share edges or faces. Not all such neighbours really bond. But if these do, their moments, their couplings and the gap may be false, and a form with shorter bonds may be more stable. An oxide may also seem much more stable than it is: of 36 with such moments, the U lowered the energy above the hull in 28, and by over 100 meV per atom in 11.", "The crystal comes out as a metal with its U, which suits insulators: a U favours moments, and an order of charges or orbitals that would open a gap can be missed."]}, "run_times": {"this_property": ["Our DFT code, r²SCAN+U single point with Bader charges (28 atoms, 280 k-points, spin-polarised): 93 s on 16 vCPUs (AMD EPYC)."]}}